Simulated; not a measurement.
{"formula": "PbTiWO6", "space_group": "P-31c", "property": "electric field gradients and quadrupole couplings", "method": {"name": "r²SCAN", "program": "dft", "known_error": "In our tests on 74 crystals, 83 quadrupole couplings of various elements lay typically 10% from the measured ones, and within 25% four times in five, though small ones can be far off."}, "notes": ["The gradients are for atoms at rest. Vzz is the tensor's principal value of largest size. A coupling is the size of eQVzz/h, for the isotope's tabulated quadrupole moment Q (Stone, IAEA, INDC(NDS)-0833, 2021).", "Spin–orbit coupling is left out, which can move the gradients at and beside Pb and W. In our tests it moved some heavy elements' by next to nothing, and Bi's in Bi₂Se₃ by over half.", "We haven't compared a gradient at Pb and W with measurement, so the known error doesn't cover it.", "The remaining notes are on the crystal's structure and ground state.", "The gap in r²SCAN is typically 20 to 30% too narrow, by our tests.", "With spin–orbit coupling a gap in r²SCAN is usually too narrow, so it needn't be nearer the real one than the gap without."], "values": {"sites": {"Pb": {"Vzz_1e21_V_per_m2": -7.39, "asymmetry": 0.0}, "Ti": {"Vzz_1e21_V_per_m2": -0.63, "asymmetry": 0.0, "Vzz_axis": "along c", "isotope": "49Ti", "quadrupole_coupling_size_MHz": 3.79, "highest_NQR_line_MHz": 0.813}, "W": {"Vzz_1e21_V_per_m2": -0.79, "asymmetry": 0.0}, "O": {"Vzz_1e21_V_per_m2": 1.89, "asymmetry": 0.36, "isotope": "17O", "quadrupole_coupling_size_MHz": 1.17, "highest_NQR_line_MHz": 0.343}}}, "structure": {"cell": {"a": 5.179, "c": 10.664}, "sites": [["Pb", "2b", 0, 0, 0], ["Ti", "2c", "1/3", "2/3", 0.25], ["W", "2d", "2/3", "1/3", 0.25], ["O", "12i", 0.0055, 0.3887, 0.6486]], "relaxed_in": "r²SCAN", "starting_structure": "a calculated one from the Alexandria database"}, "ground_state": {"method": "r²SCAN", "program": "dft", "energy_above_hull_meV_per_atom": 32, "magnetic_order": "none"}, "run_times": {"this_property": ["r²SCAN single point with electric field gradients (18 atoms, 196 k-points): 21 s on 4 vCPUs (Intel Xeon)."]}}